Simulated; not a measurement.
{"formula": "MnGe2", "space_group": "I4/mcm", "property": "orbital make-up of the electronic states", "method": {"name": "r²SCAN, with Löwdin's projections of the states", "program": "our DFT code", "known_error": "In our tests on 61 crystals, our DFT code and VASP agreed within 0.05 eV on a centre and 1 point on a share nine times in ten, but another choice of orbitals often changes a share by 10 to 60% of itself, and typically moves a centre by 0.1 eV, or by 0.3 for an early metal's d and 0.7 for a metal's p."}, "notes": ["Our DFT code projects the states on free atoms' orbitals, made orthogonal by Löwdin's method, and our own script averages over energy, so counts and shares are approximate.", "A shell's centre is the mean energy of the middle 80% of its filled states, over all its element's atoms, and its marks are the means around their 10% and 90% points. Its count includes its share of the bonds, so a formally empty shell has one too.", "Energies are from the Fermi level, and states are counted down to −12 eV, or −17 for Ge 4s and Ge 4p. A shell may have gaps between its marks, so its centre is a mean and needn't be a level. Weight in a distant band can pull a mark far out, and the centre too.", "Densities of states are of both spins, and are converged to about 5%, except beside narrow peaks and in dips. Those at the Fermi level are averaged over about 0.1 eV, so beside a steep edge they take in its tail.", "The rest of the states lies in shells that aren't named, such as most elements' outer s, or in no orbital, as between the atoms. Most metals' empty p shells aren't projected on, so their neighbours' counts and shares take in part of that weight.", "The remaining notes are on the crystal's structure and ground state.", "r²SCAN can give a metal moments that are too large, or that the real one lacks, and can choose the wrong order."], "caution": "The crystal's structure or ground state is in some doubt; see the notes after the results.", "values": {"filled_shells": {"Mn 3d": {"electrons_per_atom": 5.9, "centre_eV": -2.26, "lower_mark_eV": -4.5, "upper_mark_eV": -0.6}, "Ge 4s": {"electrons_per_atom": 1.5, "centre_eV": -8.22, "lower_mark_eV": -11.7, "upper_mark_eV": -2.9}, "Ge 4p": {"electrons_per_atom": 2.7, "centre_eV": -3.75, "lower_mark_eV": -9.5, "upper_mark_eV": -0.8}}, "states_at_the_fermi_level_per_eV_per_atom": 0.46, "mean_states_per_eV_per_atom_in_ranges_from_the_fermi_level": {"−1.5 to 0 eV": 0.7, "−0.3 to 0 eV": 0.51, "0 to 0.3 eV": 0.44, "0 to 1.5 eV": 0.41}, "shares_at_the_fermi_level_percent": {"Mn 3d": 53, "Ge 4p": 39, "Ge 4s": 4, "the rest": 4}, "states_at_the_fermi_level_per_eV_per_atom_of_its_element": {"Mn 3d": 0.72, "Ge 4s": 0.031, "Ge 4p": 0.27}}, "structure": {"cell": {"a": 6.015, "c": 5.041}, "sites": [["Mn", "4a", 0, 0, 0.25], ["Ge", "8h", 0.1551, 0.6551, 0]], "relaxed_in": "r²SCAN", "starting_structure": "a calculated one from the Materials Project"}, "ground_state": {"method": "r²SCAN", "program": "our DFT code", "energy_above_hull_meV_per_atom": 172, "magnetic_order": "antiferromagnetic"}, "notes_on_the_results": {"notes": ["Within 1.5 eV of the Fermi level the density of states, per eV and atom and averaged over about 0.1 eV, is highest (1.00) at −1.40 eV. Within 1.5 eV of the Fermi level it is lowest (0.34) at +0.70 eV.", "The remaining notes are on the crystal's structure and ground state.", "In its magnetic order, a distortion shifts atoms by up to 0.02 Å, which is averaged out in the structure that is given."]}, "run_times": {"this_property": ["Our DFT code, r²SCAN single point with density of states (12 atoms, 256 k-points, 1,800-point k-mesh for the density of states, spin-polarised): 37 s on 16 vCPUs (AMD EPYC)."]}}